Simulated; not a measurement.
{"formula": "TaS2", "space_group": "R-3m", "property": "surface energy and work function", "of": {"face": "(0 0 0 1)", "termination": "S, with Ta at 1.52 Å, S at 3.04 Å and S at 5.97 Å beneath it as cut"}, "method": {"name": "r²SCAN+rVV10 on a slab", "program": "dft", "known_error": "In our r²SCAN tests, work functions were 0.2 eV too low on average and up to 0.7 (37 faces of 16 crystals), and five elements' mean surface energies within 21% of measurement; compounds' are untested."}, "notes": ["The surface stress is rough: in our test on one face of a metal, it went from 0.8 to 1.9 N/m with the mesh and the thickness.", "Layers, chains or molecules can stay where the learned potential left them, with forces under the limit, so the outer atoms' moves are unsure.", "The cut breaks no bond between nearest neighbours.", "The slab is bare and stoichiometric. A learned potential (PET-OMat) chose its cut and starting positions, from which r²SCAN+rVV10 relaxed it. A reconstruction may have been missed, and no other thickness was tried.", "The values leave out spin–orbit coupling."], "structure": {"cell": {"a": 3.365, "c": 36.175}, "sites": [["Ta", "6c", 0, 0, 0.0824], ["S", "6c", 0, 0, 0.2088], ["S", "6c", 0, 0, 0.3738]], "relaxed_in": "r²SCAN+rVV10", "starting_structure": "a calculated one from the Materials Project", "slab": {"atoms": 6, "thickness_A": 12.1, "surface_cell": {"a": 3.36, "b": 3.36, "gamma": 120.0}}}, "values": {"surface_energy_J_per_m2": 0.18, "cleavage_energy_meV_per_A2": 23.0, "work_function_eV": 5.19, "tensile_surface_stress_averaged_over_directions_N_per_m": -0.1, "outer_atoms_move_out_from_slab_middle_A": {"S": 0.01}}, "measured": ["Measured on TaS2 (P63/mmc): work function 5.6 eV."], "ground_state": {"method": "r²SCAN+rVV10", "program": "dft", "energy_above_hull_meV_per_atom": 26, "magnetic_order": "none"}, "notes_on_the_results": {"notes": ["Another cut of this face gives 0.19 J/m².", "The remaining notes are on the crystal's structure and ground state.", "The crystal lies 26 meV per atom above another structure of this formula, a measured one (COD 9007815) in space group P6_3/mmc."]}, "run_times": {"this_property": ["The learned potential PET-OMat, first guess at the structure, which DFT may not use (6 atoms): 10 s on 4 vCPUs (AMD EPYC).", "The learned potential PET-OMat, screening and relaxations of candidate slabs (at most 112 atoms, 14 faces): 2.4 min on 16 vCPUs (Intel Xeon).", "r²SCAN+rVV10 relaxation in a fixed cell, 2 runs (6 atoms, 121 k-points, cell with vacuum, 3 steps): 15 to 16 s each on 4 vCPUs (AMD EPYC).", "r²SCAN+rVV10 single point, 2 runs (6 atoms, 289 k-points, cell with vacuum): 7 s each on 4 vCPUs (AMD EPYC).", "r²SCAN+rVV10 single point (6 atoms, 1,734 k-points): 11 s on 16 vCPUs (AMD EPYC).", "Together these used 46 vCPU-minutes.", "These runs were for 2 cuts of its faces together."]}}